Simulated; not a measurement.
{"formula": "La3AsS6", "space_group": "Cmc2_1", "property": "Bader charges", "method": {"name": "r²SCAN+rVV10, with Bader's analysis of the density", "program": "our DFT code", "known_error": "In our tests on over 100 crystals, our DFT code's and VASP's mean charges of an element differed by 0.01 e in the median, and by about 0.3 e at most, in perchlorates, where our DFT code's match a calculation with all the electrons."}, "notes": ["Sites are numbered by element in the order of the structure's list, and are given only where an element's atoms differ by 0.05 e or more.", "A Bader charge is not an oxidation state: in a salt it's usually smaller, and in an alloy it also counts how the atoms share the space.", "Our own script averages the atoms' charges, and gives any maximum of the density on a bond between two like atoms of a non-metal or metalloid to those atoms.", "The remaining notes are on the crystal's structure and ground state.", "The gap in r²SCAN+rVV10 is typically 20 to 30% too narrow, by our tests."], "structure": {"cell": {"a": 11.015, "b": 13.647, "c": 7.196}, "sites": [["La", "4a", 0, 0.103, 0], ["La", "8b", 0.1879, 0.3976, 0.0655], ["As", "4a", 0, 0.3217, 0.6349], ["S", "4a", 0, 0.2792, 0.2089], ["S", "4a", 0, 0.4722, 0.7977], ["S", "8b", 0.1586, 0.2445, 0.7728], ["S", "8b", 0.1621, 0.0202, 0.2825]], "relaxed_in": "r²SCAN+rVV10", "starting_structure": "a calculated one from the Alexandria database"}, "values": {"mean_charges_e": {"La": 1.94, "As": 0.9, "S": -1.12}, "charges_of_unlike_sites_e": {"S1": -1.19, "S2": -1.03, "S3": -0.98, "S4": -1.27}, "mean_basin_volumes_Å3": {"La": 21.5, "As": 21.4, "S": 30.8}}, "ground_state": {"method": "r²SCAN+rVV10", "program": "our DFT code", "energy_above_hull_meV_per_atom": 69, "magnetic_order": "none"}, "run_times": {"this_property": ["Our DFT code, r²SCAN+rVV10 single point with Bader charges (20 atoms, 90 k-points): 28 s on 16 vCPUs (AMD EPYC)."]}}